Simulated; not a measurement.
{"formula": "C9H16N2O7S", "space_group": "P2_1", "property": "electric field gradients and quadrupole couplings", "method": {"name": "r²SCAN+rVV10", "program": "dft", "known_error": "In our tests on 74 crystals, 83 quadrupole couplings of various elements lay typically 10% from the measured ones, and within 25% four times in five, though small ones can be far off."}, "notes": ["The gradients are for atoms at rest. Vzz is the tensor's principal value of largest size. A coupling is the size of eQVzz/h, for the isotope's tabulated quadrupole moment Q (Stone, IAEA, INDC(NDS)-0833, 2021). A site's number counts its element's sites in the structure's order.", "Our tests had no ²H, and no ¹⁴N in a molecule. Where water or a CH₃, NH₃ or NH₄ group turns, a measured coupling is an average, and can be far smaller.", "The remaining notes are on the crystal's structure and ground state.", "In a crystal of molecules, the gap in r²SCAN+rVV10 was typically 35 to 45% narrower than by G₀W₀ in our tests."], "caution": "Some of these results are doubtful; see the notes after them.", "values": {"sites": {"C1": {"Vzz_1e21_V_per_m2": 0.97, "asymmetry": 0.81}, "C2": {"Vzz_1e21_V_per_m2": 4.31, "asymmetry": 0.11}, "C3": {"Vzz_1e21_V_per_m2": 3.0, "asymmetry": 0.57}, "C4": {"Vzz_1e21_V_per_m2": 0.96, "asymmetry": 0.56}, "C5": {"Vzz_1e21_V_per_m2": 2.63, "asymmetry": 0.29}, "C6": {"Vzz_1e21_V_per_m2": 2.61, "asymmetry": 0.87}, "C7": {"Vzz_1e21_V_per_m2": -3.17, "asymmetry": 0.91}, "C8": {"Vzz_1e21_V_per_m2": -2.35, "asymmetry": 0.94}, "C9": {"Vzz_1e21_V_per_m2": 5.12, "asymmetry": 0.03}, "H1": {"Vzz_1e21_V_per_m2": 2.84, "asymmetry": 0.04, "isotope": "2H", "quadrupole_coupling_size_MHz": 0.196, "highest_NQR_line_MHz": 0.149}, "H2": {"Vzz_1e21_V_per_m2": 2.81, "asymmetry": 0.04, "isotope": "2H", "quadrupole_coupling_size_MHz": 0.195, "highest_NQR_line_MHz": 0.148}, "H3": {"Vzz_1e21_V_per_m2": 1.9, "asymmetry": 0.02, "isotope": "2H", "quadrupole_coupling_size_MHz": 0.132, "highest_NQR_line_MHz": 0.099}, "H4": {"Vzz_1e21_V_per_m2": 2.88, "asymmetry": 0.02, "isotope": "2H", "quadrupole_coupling_size_MHz": 0.199, "highest_NQR_line_MHz": 0.15}, "H5": {"Vzz_1e21_V_per_m2": 3.53, "asymmetry": 0.12, "isotope": "2H", "quadrupole_coupling_size_MHz": 0.244, "highest_NQR_line_MHz": 0.19}, "H6": {"Vzz_1e21_V_per_m2": 2.77, "asymmetry": 0.03, "isotope": "2H", "quadrupole_coupling_size_MHz": 0.192, "highest_NQR_line_MHz": 0.145}, "H7": {"Vzz_1e21_V_per_m2": 2.73, "asymmetry": 0.03, "isotope": "2H", "quadrupole_coupling_size_MHz": 0.189, "highest_NQR_line_MHz": 0.143}, "H8": {"Vzz_1e21_V_per_m2": 2.75, "asymmetry": 0.02, "isotope": "2H", "quadrupole_coupling_size_MHz": 0.19, "highest_NQR_line_MHz": 0.143}, "H9": {"Vzz_1e21_V_per_m2": 2.72, "asymmetry": 0.03, "isotope": "2H", "quadrupole_coupling_size_MHz": 0.188, "highest_NQR_line_MHz": 0.142}, "H10": {"Vzz_1e21_V_per_m2": 3.58, "asymmetry": 0.11, "isotope": "2H", "quadrupole_coupling_size_MHz": 0.247, "highest_NQR_line_MHz": 0.192}, "H11": {"Vzz_1e21_V_per_m2": 2.54, "asymmetry": 0.08, "isotope": "2H", "quadrupole_coupling_size_MHz": 0.175, "highest_NQR_line_MHz": 0.135}, "H12": {"Vzz_1e21_V_per_m2": 2.53, "asymmetry": 0.04, "isotope": "2H", "quadrupole_coupling_size_MHz": 0.175, "highest_NQR_line_MHz": 0.133}, "H13": {"Vzz_1e21_V_per_m2": 2.77, "asymmetry": 0.1, "isotope": "2H", "quadrupole_coupling_size_MHz": 0.191, "highest_NQR_line_MHz": 0.148}, "H14": {"Vzz_1e21_V_per_m2": 2.8, "asymmetry": 0.08, "isotope": "2H", "quadrupole_coupling_size_MHz": 0.193, "highest_NQR_line_MHz": 0.149}, "H15": {"Vzz_1e21_V_per_m2": 2.8, "asymmetry": 0.1, "isotope": "2H", "quadrupole_coupling_size_MHz": 0.193, "highest_NQR_line_MHz": 0.15}, "H16": {"Vzz_1e21_V_per_m2": 2.53, "asymmetry": 0.03, "isotope": "2H", "quadrupole_coupling_size_MHz": 0.175, "highest_NQR_line_MHz": 0.132}, "O1": {"Vzz_1e21_V_per_m2": -13.3, "asymmetry": 0.8, "isotope": "17O", "quadrupole_coupling_size_MHz": 8.23, "highest_NQR_line_MHz": 2.25}, "O2": {"Vzz_1e21_V_per_m2": -13.0, "asymmetry": 0.16, "isotope": "17O", "quadrupole_coupling_size_MHz": 8.02, "highest_NQR_line_MHz": 2.39}, "O3": {"Vzz_1e21_V_per_m2": 12.5, "asymmetry": 0.15, "isotope": "17O", "quadrupole_coupling_size_MHz": 7.74, "highest_NQR_line_MHz": 2.31}, "O4": {"Vzz_1e21_V_per_m2": 15.5, "asymmetry": 0.35, "isotope": "17O", "quadrupole_coupling_size_MHz": 9.57, "highest_NQR_line_MHz": 2.8}, "O5": {"Vzz_1e21_V_per_m2": -14.8, "asymmetry": 0.07, "isotope": "17O", "quadrupole_coupling_size_MHz": 9.15, "highest_NQR_line_MHz": 2.74}, "O6": {"Vzz_1e21_V_per_m2": 12.1, "asymmetry": 0.21, "isotope": "17O", "quadrupole_coupling_size_MHz": 7.52, "highest_NQR_line_MHz": 2.24}, "O7": {"Vzz_1e21_V_per_m2": 12.1, "asymmetry": 0.2, "isotope": "17O", "quadrupole_coupling_size_MHz": 7.47, "highest_NQR_line_MHz": 2.22}, "N1": {"Vzz_1e21_V_per_m2": 3.46, "asymmetry": 0.34, "Vzz_axis": "towards a neighbouring C", "isotope": "14N", "quadrupole_coupling_size_MHz": 1.71, "highest_NQR_line_MHz": 1.43}, "N2": {"Vzz_1e21_V_per_m2": -8.78, "asymmetry": 0.19, "Vzz_axis": "at 88° to its shortest bond (to C)", "isotope": "14N", "quadrupole_coupling_size_MHz": 4.34, "highest_NQR_line_MHz": 3.46}, "S": {"Vzz_1e21_V_per_m2": -1.06, "asymmetry": 0.78, "isotope": "33S", "quadrupole_coupling_size_MHz": 1.78, "highest_NQR_line_MHz": 0.974}}}, "structure": {"cell": {"a": 6.072, "b": 6.622, "c": 16.689, "beta": 99.79}, "sites": [["C", "2a", 0.0141, -0.0211, 0.4155], ["C", "2a", 0.0049, 0.6008, 0.6606], ["C", "2a", 0.0031, 1, 0.7775], ["C", "2a", 0.1517, 0.0412, 0.2838], ["C", "2a", 0.1475, 0.7574, 0.6787], ["C", "2a", 0.189, 0.0853, 0.843], ["C", "2a", 0.3, 0.8348, 0.6253], ["C", "2a", 0.336, 0.9139, 0.8167], ["C", "2a", 0.5118, 0.6251, 0.4093], ["H", "2a", 0.1097, 1.1082, 0.2237], ["H", "2a", -0.0642, 0.0485, 0.4624], ["H", "2a", 0.0084, 0.1963, 0.9268], ["H", "2a", 0.1141, 0.9584, 0.9494], ["H", "2a", 0.0461, 1.004, 0.0894], ["H", "2a", 0.1897, 0.946, 0.4385], ["H", "2a", 0.0667, 0.3324, 0.5996], ["H", "2a", 0.3211, 0.0892, 0.3104], ["H", "2a", 0.1584, 0.877, 0.2783], ["H", "2a", 0.2928, 0.9263, 0.1094], ["H", "2a", 0.2448, 0.233, 0.8251], ["H", "2a", 0.2788, 0.1586, 0.9665], ["H", "2a", 0.3499, 0.55, 0.399], ["H", "2a", 0.4154, 0.1181, 0.5267], ["H", "2a", 0.496, 0.7811, 0.3889], ["H", "2a", 0.494, 0.9567, 0.7985], ["O", "2a", 0.1456, 0.8956, 0.0781], ["O", "2a", 0.1934, 0.5324, 0.2451], ["O", "2a", 0.1628, 0.6789, 0.9131], ["O", "2a", 0.3422, 0.0318, 0.6395], ["O", "2a", 0.378, 0.7377, 0.5751], ["O", "2a", 0.4485, 0.2848, 0.0468], ["O", "2a", 0.4491, 0.5341, 0.8441], ["N", "2a", 0.1455, 0.0976, 0.9265], ["N", "2a", 0.1508, 0.8712, 0.7505], ["S", "2a", 0.381, 0.7076, 0.8881]], "relaxed_in": "r²SCAN+rVV10", "starting_structure": "a measured one from the Crystallography Open Database"}, "ground_state": {"method": "r²SCAN+rVV10", "program": "dft", "energy_above_hull_meV_per_atom": 209, "magnetic_order": "none"}, "notes_on_the_results": {"notes": ["By Löwdin's projections, N1's p orbital along the axis of Vzz holds 1.25 electrons, and the two across it 1.43 each on average; N2's p orbital along the axis of Vzz holds 1.57 electrons, and the two across it 1.17 each on average. These counts move charge from anions to cations, so they compare only between sites with like neighbours, and to about 0.03 electron. In our tests such counts followed large changes of a gradient, but not always those of about 10%.", "Where the asymmetry is near 1, Vzz's sign and axis say little."]}, "run_times": {"this_property": ["r²SCAN+rVV10 single point with electric field gradients (70 atoms, 60 k-points): 20 s on 16 vCPUs (AMD EPYC).", "r²SCAN+rVV10 single point (70 atoms, 60 k-points): 80 s on 16 vCPUs (Intel Xeon).", "Together these used 27 vCPU-minutes."]}}